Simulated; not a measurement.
{"title": "Al in place of Ge, by its depth in Cl-covered Ge(110)", "sort": "surface segregation", "process": "epitaxy on Ge from the vapour, or its doping, pretreatment or contamination", "equation": "Al (deep) + Ge (shallow) → Al (shallow) + Ge (deep)", "surface": "Cl-covered Ge(110): unreconstructed. Each dangling bond bears Cl. That layer is crowded, so taking an atom from it also relieves strain.", "series": [{"series": "surface segregation, as the dopant changes (crystal: Ge; face: (110); cover: Cl)", "what_changes": "the dopant", "here": "Al"}, {"series": "surface segregation, as the crystal changes (dopant: Al; face: (110); cover: Cl)", "what_changes": "the crystal", "here": "Ge"}, {"series": "surface segregation, as the face changes (dopant: Al; crystal: Ge; cover: Cl)", "what_changes": "the face", "here": "(110)"}, {"series": "surface segregation, as the cover changes (dopant: Al; crystal: Ge; face: (110))", "what_changes": "the cover", "here": "Cl"}], "method": {"slab": "The slab has 9 atomic layers, and was built at the bulk's r²SCAN+rVV10 lattice constants. Its lowest layer is held, as is the underside's ending of H. The top's reconstruction and cover were chosen, and weren't tested against others. The dopant was relaxed from the lattice's sites. No other form, such as an interstitial, was searched for. For this record DFT relaxed all but the 24 held atoms of the slab's 132 (AlGe₁₀₇H₁₂Cl₁₂), in a periodic cell of 12.00 by 11.31 Å at 90° (1.36 nm²) that is 32.5 Å high.", "dft": "Plane-wave PAW DFT in our DFT code, with a cutoff of 510 eV (around which the plane waves fade out), a 2×2 mesh of k-points shifted from Γ by 0.5 and 0.5 of a step, Gaussian smearing of 0.02 eV and a dipole correction. Each gas is one molecule in a box, at the same cutoff. Structures were converged on r²SCAN+rVV10's own forces, to 0.03 eV/Å unless a doubt says otherwise, by our optimiser, in which a learned potential only chooses the next point. Each energy is then a single point with a search for lower electronic states, magnetic ones included. The values in HSE06-D3(BJ), rev-vdW-DF2, RPBE and ωB97M-V are such single points on r²SCAN+rVV10's structures, and not those methods' own minima or saddles. RPBE has no dispersion term, so can put a state that dispersion binds, as it does a large adsorbed molecule, far too high.", "search": "Each slab was relaxed by DFT from the built lattice, with no search for rebuilt forms, so a lower form may exist."}, "known_errors": ["This sort of step missed our check against measurements. Against 6 measured segregation enthalpies on Si(001) and Ge(001), r²SCAN+rVV10 was off by 0.29 eV on average (53% of their mean size), and too low in 4. On the same structures the error was 0.30 eV (53%) in HSE06-D3(BJ), 0.26 eV (47%) in rev-vdW-DF2, 0.28 eV (51%) in RPBE. Of 9 differences over 0.3 eV between those cases, r²SCAN+rVV10 had the right sign in 8, and was off by 0.39 eV (72%) on average. The references are all one laboratory's, from growth that may not have reached equilibrium, and no compound was checked.", "On our structures, mostly of non-metals, VASP's single points repeated 133 of r²SCAN+rVV10's barriers to 0.008 eV on average (1% of their mean size), and 159 reaction energies to 0.012 eV (1%). A finer k-mesh moved such values by under 0.01 eV on average (under 1%), and by 0.17 eV at most.", "Segregation energies can depend more on the k-mesh than that average, where the dopant gives a carrier. A dopant can also give its carrier to the surface's own states, and its energy then needn't have levelled off by the deep reference's layer.", "Energies are electronic ones, extrapolated to no smearing, with no zero-point, thermal or entropy terms and no spin–orbit coupling. They hold for this slab and coverage, and the slab's size wasn't varied for this case."], "doubts": ["Some of these results are doubtful; see the notes after them."], "values": [{"quantity": "segregation energy to the top atomic layer", "definition": "The neutral slab's energy with the Al atom there, less that with it in the sixth atomic layer, so it's negative where the shallower site is favoured. There is one Al atom to 136 Å² of the face, so neither state is the dilute bulk's. In a covered site the Al atom starts bonded to that site's Cl.", "eV": {"r²SCAN+rVV10": -0.78, "HSE06-D3(BJ)": -0.6, "rev-vdW-DF2": -0.92, "RPBE": -0.8}, "agreement": "The slab's 3 methods with dispersion agree on the sign, and span 0.32 eV, or 41% of r²SCAN+rVV10's value. RPBE, without dispersion, has the same sign as r²SCAN+rVV10."}, {"quantity": "segregation energy to the second atomic layer", "definition": "As for the value before, at this site.", "eV": {"r²SCAN+rVV10": -0.05, "HSE06-D3(BJ)": 0.07, "rev-vdW-DF2": -0.16, "RPBE": -0.07}, "agreement": "The slab's 3 methods with dispersion disagree on the sign, and span 0.23 eV. RPBE, without dispersion, has the same sign as r²SCAN+rVV10."}, {"quantity": "segregation energy to the third atomic layer", "definition": "As for the value before, at this site.", "eV": {"r²SCAN+rVV10": -0.09, "HSE06-D3(BJ)": 0.01, "rev-vdW-DF2": -0.18, "RPBE": -0.09}, "agreement": "The slab's 3 methods with dispersion lie on both sides of zero, and span 0.19 eV. RPBE, without dispersion, has the same sign as r²SCAN+rVV10."}, {"quantity": "segregation energy to the fourth atomic layer", "definition": "As for the value before, at this site.", "eV": {"r²SCAN+rVV10": -0.11, "HSE06-D3(BJ)": -0.01, "rev-vdW-DF2": -0.19, "RPBE": -0.11}, "agreement": "The slab's 3 methods with dispersion agree on the sign, and span 0.18 eV, or 164% of r²SCAN+rVV10's value. RPBE, without dispersion, has the same sign as r²SCAN+rVV10."}, {"quantity": "segregation energy to the top atomic layer, with that site's Cl gone to the gas as ½ Cl₂", "definition": "The energy of the slab with a bare Al atom in its top layer and of half a Cl₂ molecule, less that of the wholly covered slab with the Al atom in the sixth atomic layer.", "eV": {"r²SCAN+rVV10": 1.07, "HSE06-D3(BJ)": 0.95, "rev-vdW-DF2": 0.65, "RPBE": 0.31}, "agreement": "The slab's 3 methods with dispersion agree on the sign, and span 0.42 eV, or 39% of r²SCAN+rVV10's value. RPBE, without dispersion, has the same sign as r²SCAN+rVV10."}], "notes": ["HSE06-D3(BJ)'s values are less sure, since the program warned of the state “Al in the top atomic layer” (gap may close).", "In HSE06-D3(BJ) the total moment of 4 of the states doesn't fit the number of electrons, since levels are partly filled over the k-points. A state with a gap may lie lower in that method."], "states": {"about": "All of these are r²SCAN+rVV10's, unless a key names another method. An atom's number is its place in the cell, and a bonded neighbour is any atom within about 1.3 times the sum of the covalent radii, which at a saddle can be a mere contact. Bader's charges are left out where their basins were doubtful, and on a slab with covalent bonds between like atoms, where their signs can mislead. Löwdin's are on another scale, and are too positive by the electrons that their orbitals miss, as their mean shows. Atoms' moments are Hirshfeld's. A slab's gap and edges are those of the whole thin slab at its k-points, surface states and underside included, so they aren't the material's own. Those points omit Γ, so they can overstate even the slab's gap, and serve only to compare states. Where a molecule has no bound empty level, its LUMO is a state of its box. The dipole is the whole cell's, and is positive where its positive end is on top.", "each": [{"state": "Al in the top atomic layer", "formula": "AlGe₁₀₇H₁₂Cl₁₂", "forms_relaxed_by_dft": 1, "bonded_neighbours_Å": {"Al8": "Cl131 2.10, Ge4 2.48, Ge5 2.48, Ge20 2.54"}, "loewdin_charges_e": {"Al8": 0.44, "mean of all atoms": 0.03}, "moments_muB": {"cell": 0.93}, "gap_eV": {"r²SCAN+rVV10": 0.05, "HSE06-D3(BJ)": 0.12}, "band_edges_from_the_vacuum_eV": {"HSE06-D3(BJ)": {"highest_filled": -6.85, "lowest_empty": -6.74}}, "dipole_e_Å": -1.59, "positions_Å": "Ge4 2.12 4.30 23.14; Ge5 5.88 4.30 23.14; Al8 4.00 5.84 23.66; Ge20 4.00 7.02 21.40; Cl131 4.00 5.96 25.76"}, {"state": "Al in the second atomic layer", "formula": "AlGe₁₀₇H₁₂Cl₁₂", "forms_relaxed_by_dft": 1, "bonded_neighbours_Å": {"Al20": "Ge22 2.43, Ge23 2.45, Ge8 2.48, Ge32 2.49"}, "loewdin_charges_e": {"Al20": 0.13, "mean of all atoms": 0.03}, "gap_eV": {"r²SCAN+rVV10": 0.0, "HSE06-D3(BJ)": 0.0}, "dipole_e_Å": -1.57, "positions_Å": "Ge8 4.01 5.65 23.38; Al20 3.99 7.10 21.37; Ge22 2.00 8.47 21.13; Ge23 6.01 8.46 21.13; Ge32 4.01 5.67 19.34"}, {"state": "Al in the third atomic layer", "formula": "AlGe₁₀₇H₁₂Cl₁₂", "forms_relaxed_by_dft": 1, "bonded_neighbours_Å": {"Al32": "Ge29 2.44, Ge28 2.46, Ge20 2.46, Ge44 2.47"}, "loewdin_charges_e": {"Al32": 0.14, "mean of all atoms": 0.03}, "gap_eV": {"r²SCAN+rVV10": 0.0, "HSE06-D3(BJ)": 0.0}, "dipole_e_Å": -1.51, "positions_Å": "Ge20 3.99 7.07 21.34; Ge28 2.00 4.24 19.18; Ge29 5.98 4.24 19.19; Al32 4.01 5.66 19.31; Ge44 3.99 7.06 17.28"}, {"state": "Al in the fourth atomic layer", "formula": "AlGe₁₀₇H₁₂Cl₁₂", "forms_relaxed_by_dft": 1, "bonded_neighbours_Å": {"Al44": "Ge46 2.44, Ge56 2.46, Ge32 2.46, Ge47 2.46"}, "loewdin_charges_e": {"Al44": 0.15, "mean of all atoms": 0.03}, "gap_eV": {"r²SCAN+rVV10": 0.0, "HSE06-D3(BJ)": 0.0}, "dipole_e_Å": -1.43, "positions_Å": "Ge32 4.01 5.67 19.30; Al44 3.99 7.06 17.28; Ge46 2.02 8.49 17.21; Ge47 6.00 8.49 17.21; Ge56 4.01 5.67 15.26"}, {"state": "Al in the sixth atomic layer", "formula": "AlGe₁₀₇H₁₂Cl₁₂", "forms_relaxed_by_dft": 1, "bonded_neighbours_Å": {"Al68": "Ge70 2.44, Ge80 2.44, Ge56 2.45, Ge71 2.46"}, "loewdin_charges_e": {"Al68": 0.14, "mean of all atoms": 0.03}, "gap_eV": {"r²SCAN+rVV10": 0.0, "HSE06-D3(BJ)": 0.0}, "dipole_e_Å": -1.27, "positions_Å": "Ge56 4.01 5.67 15.25; Al68 4.00 7.07 13.24; Ge70 2.02 8.49 13.23; Ge71 6.00 8.50 13.24; Ge80 4.01 5.67 11.24"}, {"state": "Al in the top atomic layer, without that site's Cl", "formula": "AlGe₁₀₇H₁₂Cl₁₁", "forms_relaxed_by_dft": 1, "bonded_neighbours_Å": {"Al8": "Ge20 2.43, Ge5 2.53, Ge4 2.53, Cl129 2.51, Cl128 2.59"}, "loewdin_charges_e": {"Al8": 0.38, "mean of all atoms": 0.03}, "gap_eV": {"r²SCAN+rVV10": 1.29, "HSE06-D3(BJ)": 1.64}, "band_edges_from_the_vacuum_eV": {"r²SCAN+rVV10": {"highest_filled": -6.23, "lowest_empty": -4.94}, "HSE06-D3(BJ)": {"highest_filled": -6.45, "lowest_empty": -4.8}}, "dipole_e_Å": -1.2, "positions_Å": "Ge4 2.21 4.53 23.29; Ge5 5.79 4.51 23.28; Al8 4.01 6.31 23.38; Ge20 4.00 7.06 21.07; Cl128 2.36 8.02 24.41; Cl129 5.56 7.99 24.41"}, {"state": "Cl₂ in the gas", "formula": "Cl₂", "bonded_neighbours_Å": {"Cl1": "Cl2 1.99"}, "loewdin_charges_e": {"Cl1": 0.05, "mean of all atoms": 0.05}, "homo_lumo_gap_eV": {"r²SCAN+rVV10": 3.47, "HSE06-D3(BJ)": 4.75}}]}, "notes_on_the_results": {"doubts": ["As DFT relaxed the state “Al in the top atomic layer, without that site's Cl”, Al8–Cl128 and Al8–Cl129 formed."]}, "run_times": ["r²SCAN+rVV10 relaxation in our DFT code, with the learned potential PET-MAD choosing the steps, 5 runs (132 atoms): 322 to 1,153 s each on 32 vCPUs (AMD EPYC, Intel Xeon).", "r²SCAN+rVV10 single point in our DFT code, with a search for lower electronic states, 5 runs (132 atoms): 194 to 630 s each on 32 vCPUs (AMD EPYC, Intel Xeon).", "r²SCAN+rVV10 relaxation in our DFT code, with the learned potential PET-MAD choosing the steps (131 atoms): 435 s on 16 vCPUs (AMD EPYC).", "r²SCAN+rVV10 single point in our DFT code, with a search for lower electronic states (131 atoms): 367 s on 16 vCPUs (Intel Xeon).", "r²SCAN+rVV10 relaxation of a molecule in our DFT code, with the learned potential PET-MAD choosing the steps (2 atoms): 25 s on 8 vCPUs (AMD EPYC).", "r²SCAN+rVV10 single point of a molecule in our DFT code, with a search for lower electronic states (2 atoms): 19 s on 8 vCPUs (AMD EPYC).", "rev-vdW-DF2 single point in our DFT code, with a search for lower electronic states, 5 runs (132 atoms): 140 to 718 s each on 32 vCPUs (AMD EPYC, Intel Xeon).", "RPBE single point in our DFT code, with a search for lower electronic states, 5 runs (132 atoms): 153 to 195 s each on 32 vCPUs (AMD EPYC).", "HSE06-D3(BJ) single point in our DFT code, with a search for lower electronic states, 5 runs (132 atoms): 662 to 2,591 s each on 60 vCPUs (AMD EPYC, Intel Xeon).", "rev-vdW-DF2 single point in our DFT code, with a search for lower electronic states (131 atoms): 407 s on 16 vCPUs (Intel Xeon 6975P-C).", "RPBE single point in our DFT code, with a search for lower electronic states (131 atoms): 184 s on 16 vCPUs (AMD EPYC).", "HSE06-D3(BJ) single point in our DFT code, with a search for lower electronic states (131 atoms): 1,009 s on 32 vCPUs (AMD EPYC).", "ωB97M-V single point in our DFT code, with a search for lower electronic states (131 atoms): 6,029 s on 32 vCPUs (AMD EPYC 9755).", "rev-vdW-DF2 single point of a molecule in our DFT code, with a search for lower electronic states (2 atoms): 15 s on 8 vCPUs (Intel Xeon).", "RPBE single point of a molecule in our DFT code, with a search for lower electronic states (2 atoms): 8 s on 8 vCPUs (Intel Xeon).", "HSE06-D3(BJ) single point of a molecule in our DFT code, with a search for lower electronic states (2 atoms): 13 s on 8 vCPUs (Intel Xeon).", "ωB97M-V single point of a molecule in our DFT code, with a search for lower electronic states (2 atoms): 32 s on 8 vCPUs (Intel Xeon)."]}